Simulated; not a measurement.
{"material": "amorphous Sn₀.₆La₀.₄O₁.₈ on 4H-SiC", "family": "amorphous insulators on GaN and silicon carbide", "design": {"channel": "4H-SiC", "host": "Sn", "guest": "La", "share": 0.4, "nitrogen": 0}, "what": "one periodic stack of amorphous Sn₀.₆La₀.₄O₁.₈ and 4H-SiC(0001), with two interfaces", "formula": "La14Sn21C120H24O75Si120", "method": "Quenched from the melt with the learned potential PET-MAD, and partly relaxed in r²SCAN with the channel's inner planes held. The barriers use this stack's line-up, HSE06 edges for the channel, and dielectric-dependent PBE0 edges for the vibrating glass. The channel is two mirrored halves, whose backs are capped with hydrogen and face each other across a gap.", "check_against_measurements": {"summary": "Barriers for holes were compared with 18 photoemission values from three groups, mostly of simple oxides on GaN. A change of insulator within one group's values was 0.63 eV off, against 1.03 eV for predicting no change, but among the metal oxides alone it was hardly better than predicting no change. Barriers for electrons failed the same check (1.6 eV off, no better than no change), and oxynitrides, the interface's own dipole and the other properties are unchecked.", "properties": {"barrier for holes": {"bar": "missed, with an error in a change of 0.63 eV, where 0.5 was allowed and predicting no change gives 1.03", "least_change_taken_as_resolved": "0.65 eV"}}, "failed": {"barrier for electrons": "an error in a change of 1.63 eV, against a bar of 0.50 and 1.60 for predicting no change"}}, "known_limit": "Against 12 measured cases on GaN and SiC, ten of this method's conduction edges were within about 0.8 eV, as often high as low. MgO's was about 3 eV too low, and that of an oxide of Al and Ti 1.5 eV too high. So a change in the barrier for electrons between insulators was no better than predicting none.", "caveats": ["By our own rule, a cell is partly crystallised if its cations' strongest Bragg peak is over half a perfect crystal's. Glassy ones have 0.15 to 0.4 of it, and some lie between.", "The hybrid's gaps of these glasses can miss those of real films by about 2 eV either way. Silica's is 9.9 eV against a measured 8.9 (Afanas'ev and Stesmans, 2000), and MgO's barriers on GaN are 2.3 eV for holes and 0.1 for electrons, against a measured 1.2 and 2.8 (Supardan and colleagues, 2019)."], "quench_ps": 13.8, "partly_crystallised": false, "strongest_bragg_peak_of_the_cations": 0.34, "barriers_ev": {"electrons": -1.001, "holes": 1.891}, "r2scan_gap_at_one_k_point_ev": 1.704, "largest_force_left_ev_angstrom": 0.442, "structure_from_learned_potential": {"lattice_angstrom": [[9.228, 5.328, 0.0], [-9.228, 5.328, 0.0], [0.0, 0.0, 46.715]], "sites_fractional": [["Si", 0.0021, 0.5033, 0.5873], ["Si", 0.168, 0.8367, 0.5867], ["Si", 0.0018, 0.0045, 0.5867], ["Si", 0.1697, 0.3364, 0.5855], ["Si", 0.3341, 0.6695, 0.5857], ["Si", 0.3371, 0.1701, 0.5851], ["Si", 0.5027, 0.5048, 0.585], ["Si", 0.6691, 0.8387, 0.5864], ["Si", 0.501, 0.0032, 0.5869], ["Si", 0.6695, 0.3374, 0.5867], ["Si", 0.8352, 0.6708, 0.5878], ["Si", 0.8341, 0.1676, 0.5876], ["C", 0.1675, 0.6698, 0.5729], ["C", 0.335, 0.0029, 0.5728], ["C", 0.1694, 0.1691, 0.5729], ["C", 0.3353, 0.5027, 0.5723], ["C", 0.5019, 0.8371, 0.5732], ["C", 0.5024, 0.3372, 0.5728], ["C", 0.6692, 0.6709, 0.5732], ["C", 0.8355, 0.0032, 0.573], ["C", 0.6685, 0.1696, 0.5736], ["C", 0.8354, 0.5041, 0.5736], ["C", 0.0007, 0.8364, 0.5737], ["C", 0.0014, 0.3351, 0.5738], ["Si", 0.1664, 0.6671, 0.5329], ["Si", 0.3335, 0.0002, 0.5326], ["Si", 0.1668, 0.1667, 0.5325], ["Si", 0.3335, 0.5004, 0.5323], ["Si", 0.5004, 0.8342, 0.5328], ["Si", 0.5005, 0.3339, 0.5324], ["Si", 0.6674, 0.6675, 0.5328], ["Si", 0.8336, 0.0006, 0.5328], ["Si", 0.6671, 0.1671, 0.5331], ["Si", 0.8339, 0.5009, 0.5332], ["Si", 0.9998, 0.8335, 0.5331], ["Si", 0.9998, 0.3335, 0.5331], ["C", 0.1667, 0.5, 0.5194], ["C", 0.3333, 0.8333, 0.5194], ["C", 0.1667, 1.0, 0.5194], ["C", 0.3333, 0.3333, 0.5194], ["C", 0.5, 0.6667, 0.5194], ["C", 0.5, 0.1667, 0.5194], ["C", 0.6667, 0.5, 0.5194], ["C", 0.8333, 0.8333, 0.5194], ["C", 0.6667, 1.0, 0.5194], ["C", 0.8333, 0.3333, 0.5194], ["C", 0.0, 0.6667, 0.5194], ["C", 0.0, 0.1667, 0.5194], ["Si", 0.1667, 0.5, 0.4788], ["Si", 0.3333, 0.8333, 0.4788], ["Si", 0.1667, 1.0, 0.4788], ["Si", 0.3333, 0.3333, 0.4788], ["Si", 0.5, 0.6667, 0.4788], ["Si", 0.5, 0.1667, 0.4788], ["Si", 0.6667, 0.5, 0.4788], ["Si", 0.8333, 0.8333, 0.4788], ["Si", 0.6667, 1.0, 0.4788], ["Si", 0.8333, 0.3333, 0.4788], ["Si", 0.0, 0.6667, 0.4788], ["Si", 0.0, 0.1667, 0.4788], ["C", 0.1667, 0.6667, 0.4653], ["C", 0.3333, 0.0, 0.4653], ["C", 0.1667, 0.1667, 0.4653], ["C", 0.3333, 0.5, 0.4653], ["C", 0.5, 0.8333, 0.4653], ["C", 0.5, 0.3333, 0.4653], ["C", 0.6667, 0.6667, 0.4653], ["C", 0.8333, 0.0, 0.4653], ["C", 0.6667, 0.1667, 0.4653], ["C", 0.8333, 0.5, 0.4653], ["C", 0.0, 0.8333, 0.4653], ["C", 0.0, 0.3333, 0.4653], ["Si", 0.1667, 0.6667, 0.4249], ["Si", 0.3333, 0.0, 0.4249], ["Si", 0.1667, 0.1667, 0.4249], ["Si", 0.3333, 0.5, 0.4249], ["Si", 0.5, 0.8333, 0.4249], ["Si", 0.5, 0.3333, 0.4249], ["Si", 0.6667, 0.6667, 0.4249], ["Si", 0.8333, 0.0, 0.4249], ["Si", 0.6667, 0.1667, 0.4249], ["Si", 0.8333, 0.5, 0.4249], ["Si", 0.0, 0.8333, 0.4249], ["Si", 0.0, 0.3333, 0.4249], ["C", 1.0, 0.5, 0.4116], ["C", 0.1667, 0.8333, 0.4116], ["C", 0.0, 0.0, 0.4116], ["C", 0.1667, 0.3333, 0.4116], ["C", 0.3333, 0.6667, 0.4116], ["C", 0.3333, 0.1667, 0.4116], ["C", 0.5, 0.5, 0.4116], ["C", 0.6667, 0.8333, 0.4116], ["C", 0.5, 1.0, 0.4116], ["C", 0.6667, 0.3333, 0.4116], ["C", 0.8333, 0.6667, 0.4116], ["C", 0.8333, 0.1667, 0.4116], ["Si", 1.0, 0.5, 0.371], ["Si", 0.1667, 0.8333, 0.371], ["Si", 0.0, 0.0, 0.371], ["Si", 0.1667, 0.3333, 0.371], ["Si", 0.3333, 0.6667, 0.371], ["Si", 0.3333, 0.1667, 0.371], ["Si", 0.5, 0.5, 0.371], ["Si", 0.6667, 0.8333, 0.371], ["Si", 0.5, 1.0, 0.371], ["Si", 0.6667, 0.3333, 0.371], ["Si", 0.8333, 0.6667, 0.371], ["Si", 0.8333, 0.1667, 0.371], ["C", 0.1667, 0.6667, 0.3575], ["C", 0.3333, 0.0, 0.3575], ["C", 0.1667, 0.1667, 0.3575], ["C", 0.3333, 0.5, 0.3575], ["C", 0.5, 0.8333, 0.3575], ["C", 0.5, 0.3333, 0.3575], ["C", 0.6667, 0.6667, 0.3575], ["C", 0.8333, 0.0, 0.3575], ["C", 0.6667, 0.1667, 0.3575], ["C", 0.8333, 0.5, 0.3575], ["C", 0.0, 0.8333, 0.3575], ["C", 0.0, 0.3333, 0.3575], ["H", 0.1667, 0.6667, 0.3346], ["H", 0.3333, 0.0, 0.3346], ["H", 0.1667, 0.1667, 0.3346], ["H", 0.3333, 0.5, 0.3346], ["H", 0.5, 0.8333, 0.3346], ["H", 0.5, 0.3333, 0.3346], ["H", 0.6667, 0.6667, 0.3346], ["H", 0.8333, 0.0, 0.3346], ["H", 0.6667, 0.1667, 0.3346], ["H", 0.8333, 0.5, 0.3346], ["H", 0.0, 0.8333, 0.3346], ["H", 0.0, 0.3333, 0.3346], ["Si", 0.0013, 0.5029, 0.9991], ["Si", 0.1678, 0.8403, 0.9999], ["Si", 0.9968, 0.9999, 0.9984], ["Si", 0.166, 0.3348, 0.9988], ["Si", 0.3328, 0.6654, 0.0023], ["Si", 0.3381, 0.1741, 0.0003], ["Si", 0.4951, 0.5007, 0.0022], ["Si", 0.66, 0.8322, 0.9987], ["Si", 0.4975, 0.0033, 0.0004], ["Si", 0.6661, 0.3375, 0.999], ["Si", 0.8364, 0.6705, 0.9984], ["Si", 0.8315, 0.1631, 0.9987], ["C", 0.166, 0.67, 0.0129], ["C", 0.3327, 0.0038, 0.0138], ["C", 0.1651, 0.1678, 0.0124], ["C", 0.3281, 0.4988, 0.0151], ["C", 0.4978, 0.8352, 0.0137], ["C", 0.5025, 0.3373, 0.0145], ["C", 0.6678, 0.6694, 0.0125], ["C", 0.8297, 0.9973, 0.0127], ["C", 0.6667, 0.1693, 0.0125], ["C", 0.835, 0.5031, 0.0125], ["C", 0.9999, 0.8357, 0.013], ["C", 0.9982, 0.3339, 0.0122], ["Si", 0.1661, 0.6672, 0.0538], ["Si", 0.333, 0.0006, 0.054], ["Si", 0.1661, 0.1668, 0.0532], ["Si", 0.3318, 0.4991, 0.0546], ["Si", 0.5002, 0.8339, 0.0541], ["Si", 0.5007, 0.3337, 0.0542], ["Si", 0.6678, 0.6678, 0.0534], ["Si", 0.8327, 0.9993, 0.0533], ["Si", 0.6669, 0.1674, 0.0534], ["Si", 0.8336, 0.5005, 0.0533], ["Si", 0.9998, 0.8338, 0.0535], ["Si", 0.9996, 0.3334, 0.0532], ["C", 0.1667, 0.5, 0.0673], ["C", 0.3333, 0.8333, 0.0673], ["C", 0.1667, 1.0, 0.0673], ["C", 0.3333, 0.3333, 0.0673], ["C", 0.5, 0.6667, 0.0673], ["C", 0.5, 0.1667, 0.0673], ["C", 0.6667, 0.5, 0.0673], ["C", 0.8333, 0.8333, 0.0673], ["C", 0.6667, 1.0, 0.0673], ["C", 0.8333, 0.3333, 0.0673], ["C", 0.0, 0.6667, 0.0673], ["C", 0.0, 0.1667, 0.0673], ["Si", 0.1667, 0.5, 0.1078], ["Si", 0.3333, 0.8333, 0.1078], ["Si", 0.1667, 1.0, 0.1078], ["Si", 0.3333, 0.3333, 0.1078], ["Si", 0.5, 0.6667, 0.1078], ["Si", 0.5, 0.1667, 0.1078], ["Si", 0.6667, 0.5, 0.1078], ["Si", 0.8333, 0.8333, 0.1078], ["Si", 0.6667, 1.0, 0.1078], ["Si", 0.8333, 0.3333, 0.1078], ["Si", 0.0, 0.6667, 0.1078], ["Si", 0.0, 0.1667, 0.1078], ["C", 0.1667, 0.6667, 0.1213], ["C", 0.3333, 0.0, 0.1213], ["C", 0.1667, 0.1667, 0.1213], ["C", 0.3333, 0.5, 0.1213], ["C", 0.5, 0.8333, 0.1213], ["C", 0.5, 0.3333, 0.1213], ["C", 0.6667, 0.6667, 0.1213], ["C", 0.8333, 0.0, 0.1213], ["C", 0.6667, 0.1667, 0.1213], ["C", 0.8333, 0.5, 0.1213], ["C", 0.0, 0.8333, 0.1213], ["C", 0.0, 0.3333, 0.1213], ["Si", 0.1667, 0.6667, 0.1617], ["Si", 0.3333, 0.0, 0.1617], ["Si", 0.1667, 0.1667, 0.1617], ["Si", 0.3333, 0.5, 0.1617], ["Si", 0.5, 0.8333, 0.1617], ["Si", 0.5, 0.3333, 0.1617], ["Si", 0.6667, 0.6667, 0.1617], ["Si", 0.8333, 0.0, 0.1617], ["Si", 0.6667, 0.1667, 0.1617], ["Si", 0.8333, 0.5, 0.1617], ["Si", 0.0, 0.8333, 0.1617], ["Si", 0.0, 0.3333, 0.1617], ["C", 1.0, 0.5, 0.1751], ["C", 0.1667, 0.8333, 0.1751], ["C", 0.0, 0.0, 0.1751], ["C", 0.1667, 0.3333, 0.1751], ["C", 0.3333, 0.6667, 0.1751], ["C", 0.3333, 0.1667, 0.1751], ["C", 0.5, 0.5, 0.1751], ["C", 0.6667, 0.8333, 0.1751], ["C", 0.5, 1.0, 0.1751], ["C", 0.6667, 0.3333, 0.1751], ["C", 0.8333, 0.6667, 0.1751], ["C", 0.8333, 0.1667, 0.1751], ["Si", 1.0, 0.5, 0.2156], ["Si", 0.1667, 0.8333, 0.2156], ["Si", 0.0, 0.0, 0.2156], ["Si", 0.1667, 0.3333, 0.2156], ["Si", 0.3333, 0.6667, 0.2156], ["Si", 0.3333, 0.1667, 0.2156], ["Si", 0.5, 0.5, 0.2156], ["Si", 0.6667, 0.8333, 0.2156], ["Si", 0.5, 1.0, 0.2156], ["Si", 0.6667, 0.3333, 0.2156], ["Si", 0.8333, 0.6667, 0.2156], ["Si", 0.8333, 0.1667, 0.2156], ["C", 0.1667, 0.6667, 0.2291], ["C", 0.3333, 0.0, 0.2291], ["C", 0.1667, 0.1667, 0.2291], ["C", 0.3333, 0.5, 0.2291], ["C", 0.5, 0.8333, 0.2291], ["C", 0.5, 0.3333, 0.2291], ["C", 0.6667, 0.6667, 0.2291], ["C", 0.8333, 0.0, 0.2291], ["C", 0.6667, 0.1667, 0.2291], ["C", 0.8333, 0.5, 0.2291], ["C", 0.0, 0.8333, 0.2291], ["C", 0.0, 0.3333, 0.2291], ["H", 0.1667, 0.6667, 0.252], ["H", 0.3333, 0.0, 0.252], ["H", 0.1667, 0.1667, 0.252], ["H", 0.3333, 0.5, 0.252], ["H", 0.5, 0.8333, 0.252], ["H", 0.5, 0.3333, 0.252], ["H", 0.6667, 0.6667, 0.252], ["H", 0.8333, 0.0, 0.252], ["H", 0.6667, 0.1667, 0.252], ["H", 0.8333, 0.5, 0.252], ["H", 0.0, 0.8333, 0.252], ["H", 0.0, 0.3333, 0.252], ["Sn", 0.3636, 0.8029, 0.8243], ["Sn", 0.4484, 0.8365, 0.9412], ["O", 0.6643, 0.3433, 0.6214], ["O", 0.3561, 0.6189, 0.835], ["O", 0.6362, 0.8268, 0.9634], ["O", 0.6986, 0.1747, 0.745], ["O", 0.8689, 0.5334, 0.9157], ["O", 0.333, 0.6625, 0.6201], ["O", 0.9905, 0.9935, 0.9634], ["O", 0.2241, 0.7648, 0.7891], ["O", 0.4469, 0.6735, 0.7272], ["La", 0.807, 0.9363, 0.925], ["O", 0.9201, 0.6199, 0.8476], ["Sn", 0.5266, 0.3478, 0.6488], ["O", 0.4179, 0.4029, 0.8148], ["O", 0.2988, 0.5297, 0.7771], ["La", 0.1162, 0.0187, 0.8612], ["O", 0.6603, 0.7265, 0.827], ["O", 0.7881, 0.2254, 0.8825], ["O", 0.343, 0.3448, 0.6646], ["O", 0.475, 0.4995, 0.9684], ["O", 0.0438, 0.835, 0.7615], ["Sn", 0.6982, 0.2464, 0.7043], ["O", 0.6052, 0.5601, 0.7698], ["O", 0.2653, 0.805, 0.6705], ["O", 0.5857, 0.9494, 0.9112], ["O", 0.6679, 0.5275, 0.6698], ["La", 0.5449, 0.147, 0.8697], ["O", 0.8862, 0.4272, 0.6979], ["O", 0.2379, 0.7005, 0.9221], ["La", 0.9992, 0.6112, 0.6613], ["O", 0.4891, 0.0028, 0.9654], ["O", 0.0066, 0.0227, 0.6215], ["O", 0.0281, 0.1185, 0.9047], ["O", 0.1139, 0.0581, 0.811], ["O", 0.1869, 0.338, 0.6208], ["O", 0.2108, 0.0319, 0.6705], ["O", 0.3738, 0.495, 0.9123], ["O", 0.0149, 0.5132, 0.9629], ["Sn", 0.8228, 0.0553, 0.6568], ["La", 0.1971, 0.0864, 0.9325], ["O", 0.8318, 0.677, 0.623], ["O", 0.813, 0.0854, 0.8029], ["Sn", 0.1611, 0.1609, 0.6485], ["O", 0.1715, 0.8464, 0.6214], ["La", 0.567, 0.328, 0.7836], ["O", 0.2841, 0.9394, 0.8325], ["O", 0.6785, 0.8465, 0.6214], ["O", 0.1017, 0.084, 0.722], ["O", 0.6032, 0.3395, 0.7266], ["La", 0.1459, 0.3058, 0.8049], ["Sn", 0.0357, 0.6926, 0.9378], ["O", 0.0095, 0.2557, 0.7596], ["Sn", 0.3406, 0.9843, 0.6476], ["Sn", 0.9874, 0.2449, 0.8756], ["O", 0.1731, 0.2736, 0.856], ["La", 0.5792, 0.5562, 0.7198], ["O", 0.9955, 0.3615, 0.8375], ["O", 0.8777, 0.0223, 0.8594], ["O", 0.4985, 0.6672, 0.6698], ["O", 0.7799, 0.9099, 0.7445], ["Sn", 0.8254, 0.6279, 0.8832], ["O", 0.1673, 0.3386, 0.9635], ["O", 0.0028, 0.5079, 0.6218], ["La", 0.6082, 0.5031, 0.9347], ["O", 0.1659, 0.6014, 0.7301], ["Sn", 0.4936, 0.6078, 0.7989], ["O", 0.8696, 0.6987, 0.7146], ["Sn", 0.1957, 0.9479, 0.7919], ["O", 0.6246, 0.4344, 0.8816], ["O", 0.8449, 0.4595, 0.7879], ["O", 0.3562, 0.1879, 0.9661], ["O", 0.4956, 0.0038, 0.6218], ["O", 0.5484, 0.9498, 0.844], ["La", 0.9491, 0.573, 0.7459], ["O", 0.3437, 0.1743, 0.6214], ["O", 0.506, 0.5101, 0.6212], ["O", 0.1712, 0.8522, 0.9642], ["O", 0.3517, 0.3467, 0.7252], ["O", 0.3299, 0.1359, 0.8864], ["Sn", 0.857, 0.4275, 0.8292], ["O", 0.67, 0.3488, 0.9641], ["Sn", 0.3382, 0.7229, 0.7582], ["Sn", 0.8086, 0.092, 0.7612], ["O", 0.8169, 0.8786, 0.6728], ["O", 0.5066, 0.1828, 0.6739], ["O", 0.022, 0.8187, 0.9047], ["O", 0.8316, 0.1508, 0.964], ["O", 0.8301, 0.1638, 0.6221], ["Sn", 0.3468, 0.7255, 0.6977], ["O", 0.204, 0.529, 0.677], ["O", 0.3739, 0.8809, 0.7279], ["O", 0.3588, 0.107, 0.7711], ["O", 0.8484, 0.6738, 0.9629], ["O", 0.049, 0.3947, 0.9082], ["Sn", 0.7181, 0.9319, 0.8318], ["O", 0.3393, 0.6585, 0.9668], ["O", 0.0238, 0.1923, 0.6717], ["O", 0.7143, 0.7137, 0.8997], ["La", 0.3384, 0.1226, 0.7203], ["Sn", 0.9454, 0.8929, 0.7311], ["Sn", 0.3278, 0.5164, 0.6465], ["O", 0.7033, 0.0846, 0.6847], ["La", 0.4212, 0.463, 0.866], ["O", 0.5003, 0.8099, 0.7896], ["Sn", 0.2168, 0.4973, 0.935], ["La", 0.1449, 0.3422, 0.7175], ["O", 0.6465, 0.2859, 0.8293], ["Sn", 0.69, 0.7063, 0.6491], ["La", 0.8118, 0.2962, 0.932]]}, "structure_after_r2scan": {"lattice_angstrom": [[9.228, 5.328, 0.0], [-9.228, 5.328, 0.0], [0.0, 0.0, 46.715]], "sites_fractional": [["Si", 0.0011, 0.5005, 0.5877], ["Si", 0.167, 0.8331, 0.587], ["Si", 0.9998, 0.0012, 0.5868], ["Si", 0.1674, 0.3332, 0.5857], ["Si", 0.3332, 0.6675, 0.5861], ["Si", 0.3357, 0.1675, 0.5852], ["Si", 0.5015, 0.5023, 0.5853], ["Si", 0.6689, 0.8364, 0.5867], ["Si", 0.5006, 0.001, 0.587], ["Si", 0.6684, 0.3345, 0.5869], ["Si", 0.8344, 0.667, 0.5878], ["Si", 0.8333, 0.1656, 0.5879], ["C", 0.1668, 0.6673, 0.5732], ["C", 0.3339, 0.0005, 0.5731], ["C", 0.1679, 0.1665, 0.5732], ["C", 0.334, 0.5003, 0.5728], ["C", 0.5015, 0.8347, 0.5736], ["C", 0.5013, 0.335, 0.5731], ["C", 0.6682, 0.6685, 0.5736], ["C", 0.8343, 0.0009, 0.5732], ["C", 0.6679, 0.1676, 0.5738], ["C", 0.8346, 0.5011, 0.5738], ["C", 0.0001, 0.8339, 0.5741], ["C", 0.0003, 0.3329, 0.574], ["Si", 0.1663, 0.6667, 0.533], ["Si", 0.3333, 0.9998, 0.5327], ["Si", 0.1666, 0.1663, 0.5326], ["Si", 0.3333, 0.5, 0.5325], ["Si", 0.5004, 0.8338, 0.533], ["Si", 0.5003, 0.3336, 0.5325], ["Si", 0.6672, 0.6672, 0.5329], ["Si", 0.8333, 0.0001, 0.5329], ["Si", 0.6672, 0.1668, 0.5332], ["Si", 0.8338, 0.5003, 0.5332], ["Si", 0.9997, 0.8331, 0.5332], ["Si", 0.9996, 0.3332, 0.5332], ["C", 0.1667, 0.5, 0.5194], ["C", 0.3333, 0.8333, 0.5194], ["C", 0.1667, 1.0, 0.5194], ["C", 0.3333, 0.3333, 0.5194], ["C", 0.5, 0.6667, 0.5194], ["C", 0.5, 0.1667, 0.5194], ["C", 0.6667, 0.5, 0.5194], ["C", 0.8333, 0.8333, 0.5194], ["C", 0.6667, 1.0, 0.5194], ["C", 0.8333, 0.3333, 0.5194], ["C", 0.0, 0.6667, 0.5194], ["C", 0.0, 0.1667, 0.5194], ["Si", 0.1667, 0.5, 0.4788], ["Si", 0.3333, 0.8333, 0.4788], ["Si", 0.1667, 1.0, 0.4788], ["Si", 0.3333, 0.3333, 0.4788], ["Si", 0.5, 0.6667, 0.4788], ["Si", 0.5, 0.1667, 0.4788], ["Si", 0.6667, 0.5, 0.4788], ["Si", 0.8333, 0.8333, 0.4788], ["Si", 0.6667, 1.0, 0.4788], ["Si", 0.8333, 0.3333, 0.4788], ["Si", 0.0, 0.6667, 0.4788], ["Si", 0.0, 0.1667, 0.4788], ["C", 0.1667, 0.6667, 0.4653], ["C", 0.3333, 0.0, 0.4653], ["C", 0.1667, 0.1667, 0.4653], ["C", 0.3333, 0.5, 0.4653], ["C", 0.5, 0.8333, 0.4653], ["C", 0.5, 0.3333, 0.4653], ["C", 0.6667, 0.6667, 0.4653], ["C", 0.8333, 0.0, 0.4653], ["C", 0.6667, 0.1667, 0.4653], ["C", 0.8333, 0.5, 0.4653], ["C", 0.0, 0.8333, 0.4653], ["C", 0.0, 0.3333, 0.4653], ["Si", 0.1667, 0.6667, 0.4249], ["Si", 0.3333, 0.0, 0.4249], ["Si", 0.1667, 0.1667, 0.4249], ["Si", 0.3333, 0.5, 0.4249], ["Si", 0.5, 0.8333, 0.4249], ["Si", 0.5, 0.3333, 0.4249], ["Si", 0.6667, 0.6667, 0.4249], ["Si", 0.8333, 0.0, 0.4249], ["Si", 0.6667, 0.1667, 0.4249], ["Si", 0.8333, 0.5, 0.4249], ["Si", 0.0, 0.8333, 0.4249], ["Si", 0.0, 0.3333, 0.4249], ["C", 1.0, 0.5, 0.4116], ["C", 0.1667, 0.8333, 0.4116], ["C", 0.0, 0.0, 0.4116], ["C", 0.1667, 0.3333, 0.4116], ["C", 0.3333, 0.6667, 0.4116], ["C", 0.3333, 0.1667, 0.4116], ["C", 0.5, 0.5, 0.4116], ["C", 0.6667, 0.8333, 0.4116], ["C", 0.5, 1.0, 0.4116], ["C", 0.6667, 0.3333, 0.4116], ["C", 0.8333, 0.6667, 0.4116], ["C", 0.8333, 0.1667, 0.4116], ["Si", 1.0, 0.5, 0.371], ["Si", 0.1667, 0.8333, 0.371], ["Si", 0.0, 0.0, 0.371], ["Si", 0.1667, 0.3333, 0.371], ["Si", 0.3333, 0.6667, 0.371], ["Si", 0.3333, 0.1667, 0.371], ["Si", 0.5, 0.5, 0.371], ["Si", 0.6667, 0.8333, 0.371], ["Si", 0.5, 1.0, 0.371], ["Si", 0.6667, 0.3333, 0.371], ["Si", 0.8333, 0.6667, 0.371], ["Si", 0.8333, 0.1667, 0.371], ["C", 0.1667, 0.6667, 0.3575], ["C", 0.3333, 0.0, 0.3575], ["C", 0.1667, 0.1667, 0.3575], ["C", 0.3333, 0.5, 0.3575], ["C", 0.5, 0.8333, 0.3575], ["C", 0.5, 0.3333, 0.3575], ["C", 0.6667, 0.6667, 0.3575], ["C", 0.8333, 0.0, 0.3575], ["C", 0.6667, 0.1667, 0.3575], ["C", 0.8333, 0.5, 0.3575], ["C", 0.0, 0.8333, 0.3575], ["C", 0.0, 0.3333, 0.3575], ["H", 0.1667, 0.6667, 0.3346], ["H", 0.3333, 0.0, 0.3346], ["H", 0.1667, 0.1667, 0.3346], ["H", 0.3333, 0.5, 0.3346], ["H", 0.5, 0.8333, 0.3346], ["H", 0.5, 0.3333, 0.3346], ["H", 0.6667, 0.6667, 0.3346], ["H", 0.8333, 0.0, 0.3346], ["H", 0.6667, 0.1667, 0.3346], ["H", 0.8333, 0.5, 0.3346], ["H", 0.0, 0.8333, 0.3346], ["H", 0.0, 0.3333, 0.3346], ["Si", 0.0023, 0.499, 0.9991], ["Si", 0.1665, 0.8354, 0.9993], ["Si", 0.9961, 0.9954, 0.9989], ["Si", 0.1661, 0.3315, 0.9994], ["Si", 0.3327, 0.6623, 0.0018], ["Si", 0.3401, 0.1733, 0.9999], ["Si", 0.5007, 0.5044, 0.0015], ["Si", 0.6605, 0.833, 0.999], ["Si", 0.4973, 0.0001, 0.0005], ["Si", 0.6691, 0.3313, 0.9999], ["Si", 0.8345, 0.6669, 0.9985], ["Si", 0.8334, 0.1629, 0.9997], ["C", 0.1667, 0.6673, 0.0127], ["C", 0.3321, 0.0019, 0.0131], ["C", 0.1661, 0.1647, 0.0121], ["C", 0.3305, 0.4967, 0.0144], ["C", 0.4967, 0.8325, 0.0137], ["C", 0.5047, 0.3373, 0.0138], ["C", 0.6698, 0.6706, 0.013], ["C", 0.8312, 0.9966, 0.013], ["C", 0.6665, 0.1644, 0.0134], ["C", 0.8358, 0.5004, 0.0123], ["C", 0.9997, 0.8319, 0.013], ["C", 0.0001, 0.3327, 0.0128], ["Si", 0.1663, 0.6668, 0.0537], ["Si", 0.3326, 0.0002, 0.0537], ["Si", 0.1663, 0.1661, 0.0532], ["Si", 0.3323, 0.4989, 0.0543], ["Si", 0.4997, 0.8333, 0.054], ["Si", 0.501, 0.334, 0.0539], ["Si", 0.6682, 0.6681, 0.0535], ["Si", 0.8327, 0.9988, 0.0535], ["Si", 0.6666, 0.1662, 0.0537], ["Si", 0.8339, 0.5003, 0.0533], ["Si", 0.9997, 0.833, 0.0535], ["Si", 0.9999, 0.3334, 0.0535], ["C", 0.1667, 0.5, 0.0673], ["C", 0.3333, 0.8333, 0.0673], ["C", 0.1667, 1.0, 0.0673], ["C", 0.3333, 0.3333, 0.0673], ["C", 0.5, 0.6667, 0.0673], ["C", 0.5, 0.1667, 0.0673], ["C", 0.6667, 0.5, 0.0673], ["C", 0.8333, 0.8333, 0.0673], ["C", 0.6667, 1.0, 0.0673], ["C", 0.8333, 0.3333, 0.0673], ["C", 0.0, 0.6667, 0.0673], ["C", 0.0, 0.1667, 0.0673], ["Si", 0.1667, 0.5, 0.1078], ["Si", 0.3333, 0.8333, 0.1078], ["Si", 0.1667, 1.0, 0.1078], ["Si", 0.3333, 0.3333, 0.1078], ["Si", 0.5, 0.6667, 0.1078], ["Si", 0.5, 0.1667, 0.1078], ["Si", 0.6667, 0.5, 0.1078], ["Si", 0.8333, 0.8333, 0.1078], ["Si", 0.6667, 1.0, 0.1078], ["Si", 0.8333, 0.3333, 0.1078], ["Si", 0.0, 0.6667, 0.1078], ["Si", 0.0, 0.1667, 0.1078], ["C", 0.1667, 0.6667, 0.1213], ["C", 0.3333, 0.0, 0.1213], ["C", 0.1667, 0.1667, 0.1213], ["C", 0.3333, 0.5, 0.1213], ["C", 0.5, 0.8333, 0.1213], ["C", 0.5, 0.3333, 0.1213], ["C", 0.6667, 0.6667, 0.1213], ["C", 0.8333, 0.0, 0.1213], ["C", 0.6667, 0.1667, 0.1213], ["C", 0.8333, 0.5, 0.1213], ["C", 0.0, 0.8333, 0.1213], ["C", 0.0, 0.3333, 0.1213], ["Si", 0.1667, 0.6667, 0.1617], ["Si", 0.3333, 0.0, 0.1617], ["Si", 0.1667, 0.1667, 0.1617], ["Si", 0.3333, 0.5, 0.1617], ["Si", 0.5, 0.8333, 0.1617], ["Si", 0.5, 0.3333, 0.1617], ["Si", 0.6667, 0.6667, 0.1617], ["Si", 0.8333, 0.0, 0.1617], ["Si", 0.6667, 0.1667, 0.1617], ["Si", 0.8333, 0.5, 0.1617], ["Si", 0.0, 0.8333, 0.1617], ["Si", 0.0, 0.3333, 0.1617], ["C", 1.0, 0.5, 0.1751], ["C", 0.1667, 0.8333, 0.1751], ["C", 0.0, 0.0, 0.1751], ["C", 0.1667, 0.3333, 0.1751], ["C", 0.3333, 0.6667, 0.1751], ["C", 0.3333, 0.1667, 0.1751], ["C", 0.5, 0.5, 0.1751], ["C", 0.6667, 0.8333, 0.1751], ["C", 0.5, 1.0, 0.1751], ["C", 0.6667, 0.3333, 0.1751], ["C", 0.8333, 0.6667, 0.1751], ["C", 0.8333, 0.1667, 0.1751], ["Si", 1.0, 0.5, 0.2156], ["Si", 0.1667, 0.8333, 0.2156], ["Si", 0.0, 0.0, 0.2156], ["Si", 0.1667, 0.3333, 0.2156], ["Si", 0.3333, 0.6667, 0.2156], ["Si", 0.3333, 0.1667, 0.2156], ["Si", 0.5, 0.5, 0.2156], ["Si", 0.6667, 0.8333, 0.2156], ["Si", 0.5, 1.0, 0.2156], ["Si", 0.6667, 0.3333, 0.2156], ["Si", 0.8333, 0.6667, 0.2156], ["Si", 0.8333, 0.1667, 0.2156], ["C", 0.1667, 0.6667, 0.2291], ["C", 0.3333, 0.0, 0.2291], ["C", 0.1667, 0.1667, 0.2291], ["C", 0.3333, 0.5, 0.2291], ["C", 0.5, 0.8333, 0.2291], ["C", 0.5, 0.3333, 0.2291], ["C", 0.6667, 0.6667, 0.2291], ["C", 0.8333, 0.0, 0.2291], ["C", 0.6667, 0.1667, 0.2291], ["C", 0.8333, 0.5, 0.2291], ["C", 0.0, 0.8333, 0.2291], ["C", 0.0, 0.3333, 0.2291], ["H", 0.1667, 0.6667, 0.252], ["H", 0.3333, 0.0, 0.252], ["H", 0.1667, 0.1667, 0.252], ["H", 0.3333, 0.5, 0.252], ["H", 0.5, 0.8333, 0.252], ["H", 0.5, 0.3333, 0.252], ["H", 0.6667, 0.6667, 0.252], ["H", 0.8333, 0.0, 0.252], ["H", 0.6667, 0.1667, 0.252], ["H", 0.8333, 0.5, 0.252], ["H", 0.0, 0.8333, 0.252], ["H", 0.0, 0.3333, 0.252], ["Sn", 0.347, 0.7474, 0.8243], ["Sn", 0.439, 0.8302, 0.9413], ["O", 0.6614, 0.3367, 0.6217], ["O", 0.339, 0.5656, 0.8359], ["O", 0.6367, 0.8339, 0.9637], ["O", 0.6957, 0.1297, 0.7415], ["O", 0.8504, 0.4986, 0.9182], ["O", 0.3324, 0.66, 0.6208], ["O", 0.9875, 0.983, 0.9638], ["O", 0.2093, 0.7128, 0.7901], ["O", 0.3995, 0.5935, 0.7249], ["La", 0.7962, 0.8637, 0.9269], ["O", 0.8853, 0.5456, 0.85], ["Sn", 0.5195, 0.3344, 0.6485], ["O", 0.4027, 0.3504, 0.8158], ["O", 0.2834, 0.4679, 0.7773], ["La", 0.0954, 0.9621, 0.8626], ["O", 0.6441, 0.6738, 0.8273], ["O", 0.7816, 0.213, 0.8745], ["O", 0.339, 0.3396, 0.6654], ["O", 0.5008, 0.5227, 0.9674], ["O", 0.023, 0.781, 0.7628], ["Sn", 0.6903, 0.2109, 0.702], ["O", 0.5947, 0.5123, 0.7704], ["O", 0.2855, 0.8166, 0.6752], ["O", 0.5687, 0.9504, 0.9105], ["O", 0.6572, 0.5114, 0.6702], ["La", 0.508, 0.0772, 0.8709], ["O", 0.8782, 0.3886, 0.6963], ["O", 0.2296, 0.682, 0.9207], ["La", 0.0007, 0.5851, 0.6642], ["O", 0.4866, 0.9972, 0.9655], ["O", 0.0015, 0.0161, 0.6221], ["O", 0.9819, 0.0741, 0.9055], ["O", 0.1005, 0.0016, 0.812], ["O", 0.1823, 0.3309, 0.6214], ["O", 0.2098, 0.0241, 0.6699], ["O", 0.3334, 0.4229, 0.9138], ["O", 0.0161, 0.5035, 0.9627], ["Sn", 0.8197, 0.0325, 0.6544], ["La", 0.1844, 0.1135, 0.9332], ["O", 0.83, 0.6675, 0.6231], ["O", 0.7908, 0.028, 0.8002], ["Sn", 0.1587, 0.1534, 0.6487], ["O", 0.1709, 0.8372, 0.622], ["La", 0.5492, 0.2741, 0.785], ["O", 0.2701, 0.8847, 0.8341], ["O", 0.6807, 0.8414, 0.6224], ["O", 0.0951, 0.037, 0.7239], ["O", 0.6117, 0.3086, 0.7286], ["La", 0.1282, 0.2458, 0.8048], ["Sn", 0.0175, 0.6729, 0.9385], ["O", 0.0014, 0.2029, 0.7589], ["Sn", 0.3379, 0.9729, 0.6471], ["Sn", 0.9723, 0.2041, 0.8741], ["O", 0.1575, 0.2208, 0.8574], ["La", 0.5688, 0.5109, 0.7207], ["O", 0.989, 0.314, 0.8355], ["O", 0.8647, 0.9797, 0.8571], ["O", 0.4997, 0.6637, 0.6693], ["O", 0.7675, 0.8564, 0.7432], ["Sn", 0.79, 0.5649, 0.8839], ["O", 0.1679, 0.33, 0.964], ["O", 0.0027, 0.5017, 0.6223], ["La", 0.5643, 0.4234, 0.9363], ["O", 0.1208, 0.5302, 0.737], ["Sn", 0.4782, 0.5535, 0.7992], ["O", 0.8649, 0.6541, 0.7134], ["Sn", 0.1808, 0.8931, 0.7922], ["O", 0.5948, 0.3684, 0.884], ["O", 0.8161, 0.3918, 0.7922], ["O", 0.3618, 0.1952, 0.9651], ["O", 0.4959, 0.0, 0.6219], ["O", 0.5325, 0.8896, 0.8442], ["La", 0.91, 0.5091, 0.7492], ["O", 0.3407, 0.17, 0.6219], ["O", 0.5032, 0.506, 0.6219], ["O", 0.1642, 0.8374, 0.9633], ["O", 0.3467, 0.299, 0.7262], ["O", 0.3012, 0.0868, 0.8895], ["Sn", 0.8215, 0.3468, 0.8341], ["O", 0.6748, 0.3272, 0.9649], ["Sn", 0.3081, 0.6545, 0.758], ["Sn", 0.7994, 0.0427, 0.7584], ["O", 0.8172, 0.8602, 0.6729], ["O", 0.5046, 0.1709, 0.674], ["O", 0.9832, 0.779, 0.9045], ["O", 0.8378, 0.1554, 0.9652], ["O", 0.8309, 0.1595, 0.6226], ["Sn", 0.3781, 0.7207, 0.6955], ["O", 0.2069, 0.5295, 0.6773], ["O", 0.3707, 0.826, 0.7306], ["O", 0.3439, 0.0506, 0.7711], ["O", 0.8418, 0.6677, 0.9627], ["O", 0.0327, 0.3584, 0.9074], ["Sn", 0.7043, 0.8804, 0.8302], ["O", 0.3363, 0.6511, 0.966], ["O", 0.0159, 0.1725, 0.6728], ["O", 0.6721, 0.6454, 0.8993], ["La", 0.3269, 0.0785, 0.7199], ["Sn", 0.9379, 0.8448, 0.7304], ["Sn", 0.3236, 0.5081, 0.6457], ["O", 0.6824, 0.0435, 0.6816], ["La", 0.4026, 0.4148, 0.8668], ["O", 0.4764, 0.7472, 0.7891], ["Sn", 0.1992, 0.4796, 0.9341], ["La", 0.1499, 0.3234, 0.7188], ["O", 0.6071, 0.2158, 0.83], ["Sn", 0.6908, 0.6923, 0.6487], ["La", 0.7937, 0.2552, 0.9295]]}, "definitions": "The barrier for holes is the channel's valence edge less the insulator's, and that for electrons is the insulator's conduction edge less the channel's. By our own rule, the glass's valence edge passes over one filled level for every 20 anions, which in oxides usually puts it 0.2 to 0.7 eV under the highest, and with nitrogen can put it further. Its conduction edge passes over up to as many empty levels that are spread over fewer than ten atoms.", "run_times": ["r²SCAN and HSE06 on the channel's crystal (8 atoms): 8 s on 16 vCPUs (Intel Xeon).", "melt, quench and vibrations of the glass with PET-MAD, 6 runs (98 atoms): 1,470 to 5,160 s each on 4 vCPUs (AMD EPYC).", "r²SCAN relaxation of the glass in the DFT code, 6 runs (98 atoms): 181 to 805 s each on 16 vCPUs (AMD EPYC, Intel Xeon).", "levels of the glass in the DFT code, once with HSE06 and twice with dielectric-dependent PBE0, 6 runs (98 atoms): 335 to 535 s each on 16 vCPUs (AMD EPYC, Intel Xeon).", "melt and quench of the insulator on the channel with PET-MAD, 10 runs (278 atoms): 742 to 1,832 s each on 16 vCPUs (AMD EPYC, Intel Xeon).", "r²SCAN relaxation of the stack in the DFT code, 10 runs (374 atoms): 256 to 537 s each on 16 vCPUs (Intel Xeon)."]}